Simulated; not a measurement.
{"formula": "CaRhGa2", "space_group": "Cmcm", "property": "optical response and colour of a metal", "method": {"name": "r²SCAN", "program": "dft", "known_error": "In our tests on 21 metals, its reflectance near 633 nm missed the measured one by 4 percentage points in the median, but by 19 to 28 in copper, TiN and AuAl₂, and in an earlier test by 38 in VN."}, "notes": ["The spectrum is that of independent particles, without local fields or spin–orbit coupling. The free electrons' damping isn't calculated, but taken as 0.1 eV. The transitions between bands are smeared by 0.1 eV, and their lifetimes, which would smooth peaks and dips, are left out.", "A reflectance is a flat surface's at normal incidence, and the colour is that of its mirror reflection in daylight. They and ε are means over polarisations. The film is free-standing and has that mean ε, and the sunlight is AM1.5G. The sphere is far smaller than the wavelength, and a value for a range is a mean over photon energy.", "The lowest plasmon is taken as the first energy at which ε₁ rises through zero with an ε₂ under 2, or under 5 if that zero is sharp. The strongest peak of energy loss can lie far higher. Over 8 eV ε₁ often grazes zero, so the plasmon can be many eV wide, and another zero could have counted. Its energy hasn't been tested against measurement."], "caution": "The crystal's structure or ground state is in some doubt; see the notes after the results.", "structure": {"cell": {"a": 4.171, "b": 10.354, "c": 7.036}, "sites": [["Ca", "4c", 0, 0.0628, 0.25], ["Rh", "4c", 0, 0.7868, 0.25], ["Ga", "8f", 0, 0.3429, 0.0561]], "relaxed_in": "r²SCAN", "starting_structure": "a calculated one from the Alexandria database"}, "values": {"unscreened_plasma_energy_of_free_electrons_eV": 5.11, "least_unscreened_plasma_energy_over_polarisations_eV": 3.45, "polarisation_of_plasmon_and_onset": "along c", "lowest_plasmon_eV": 13.81, "interband_onset_eV": null, "reflectance_percent": {"450 nm": 46, "550 nm": 53, "633 nm": 64, "650 nm": 66}, "permittivity_at_633_nm": {"ε1": -6.7, "ε2": 9.0}, "interband_ε2": {"0.5 eV": 47, "0.75 eV": 29, "1 eV": 30, "1.25 eV": 30, "1.5 eV": 21, "2 eV": 8.6, "3 eV": 9.2, "5 eV": 5.0}, "plasmonic_quality_−ε1/ε2_at_633_nm": 0.74, "colour_CIELAB": {"L*": 79, "a*": 6, "b*": 9, "C*": 11}, "sunlight_absorbed_by_an_opaque_piece_percent": 37, "daylight_through_a_10_nm_film_percent": 42, "width_of_hyperbolic_range_eV": 0.0, "absorption_of_a_small_sphere_in_water_um2_per_um3": {"400 to 700 nm": 25, "700 to 1350 nm": 4.8}, "mean_interband_ε2_from_800_to_2500_nm": 30}, "ground_state": {"method": "r²SCAN", "program": "dft", "energy_above_hull_meV_per_atom": 27, "magnetic_order": "none"}, "notes_on_the_results": {"notes": ["The free electrons' plasma energy is 5.11 eV (5.7 along a, 3.4 along b and 5.8 along c). The plasmon is given for light polarised along c, where the crystal conducts best. That polarisation's ε₁ first rises through zero at 3.12 eV, but with an ε₂ of 7.0 that is too damped to count as a plasmon. The lowest zero that is sharp, or has little loss, is the plasmon at 13.81 eV.", "Up to 8 eV, the mean ε₂ of the transitions between bands has a local peak of 6.1 at 6.6 eV. For light polarised along c, the ε₂ of the transitions between bands is already over 1 at 0.3 eV, the lowest energy that is looked at, so no onset is given. A clear window, in which it stays under 1 just above the plasmon, is looked for only where the plasmon lies under 5 eV.", "At 633 nm, by axis, ε is −12 + 6.5i along a, 2.2 + 13i along b and −11 + 7.8i along c. Depending on the polarisation, it reflects 77% along a, 43% along b and 73% along c, a contrast of 34 points.", "The absorption of a small sphere of it in water has no strong, clear peak between 0.5 and 5 eV, but rises to 80 μm² per μm³ by 5 eV. The sphere's plasmon needs ε₁ near −3.5 and a small ε₂.", "From 4.41 eV to 6.22 eV, ε₁ is negative for one polarisation and positive for another, and that is the widest of several such stretches. But to count as hyperbolic it has to be larger in size than ε₂ in both, and no such range is 0.05 eV wide. Within that stretch it comes nearest at 5.12 eV, where ε is 0.65 + 7.2i along a, 1.2 + 4.8i along b and −2.2 + 3.9i along c.", "The remaining notes are on the crystal's structure and ground state.", "The crystal lies 27 meV per atom above another structure of this formula, one from OQMD in space group Pnma."]}, "run_times": {"this_property": ["r²SCAN single point with independent-particle optics (8 atoms, 480 k-points, 240-point k-mesh for the optics, 120 bands, k·p interpolation between the k-points): 89 s on 4 vCPUs (Intel Xeon)."]}}